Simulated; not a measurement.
{"material": "AuAl₂ on Ge(111)", "family": "metallic compounds on silicon and germanium", "design": {"semiconductor": "Ge", "face": "(111)", "contact": "AuAl2"}, "name": "AuAl₂ on Ge(111)", "semiconductor": "Ge", "semiconductor_face": "(111)", "contact": "AuAl2", "contact_structure": "fluorite type", "contact_space_group": "Fm-3m", "spin": "none, so any magnetic order is left out", "terminating_element": null, "segregated_element": null, "method": "Periodic cells of alternating semiconductor and contact, each with two interfaces and its own orientation of the contact, which takes the strain. The learned potential PET-MAD chose each cell's endings and arrangement. Our DFT code then relaxed all but the semiconductor's middle in r²SCAN (PAW, 480 eV). A barrier joins r²SCAN's Fermi level to the bulk's HSE06 band edges through the electrostatic potential in that middle, with spin–orbit coupling in the valence edge. It and the interface energy are means of the cell's two interfaces. The interface energy is against the bulk semiconductor and the strained contact, whose strain energy is the learned potential's, at the chemical potentials given, which are in the middle of any range that is left free, and against the pure element for any added atoms. That with no reservoir has each cell at the potentials that favour it least, of those that the two crystals allow. A relaxation has settled once its forces are under 0.12 eV/Å and the next step promises under 0.03 eV, or once they are under 0.35 eV/Å and two steps have gained under 0.03 eV.", "check_against_measurements": {"summary": "This method failed its comparison with measurements on such contacts. Against published barriers of 12 compound contacts on Si and Ge, half of them sputtered nitrides and most with one reading, it was 0.30 eV off (root mean square). The difference between two contacts was 0.36 eV off, which is worse than the 0.26 eV of predicting none, and had the right sign in only 7 of 18 pairs that differ by 0.2 eV or more. Three of the nitrides, including the worst miss, had an amorphous layer at the interface, which the calculation lacks, but it fails without them too. SiGe and interface energies are unchecked. So these values are this method's, and aren't known to be a real contact's.", "properties": {}}, "known_limit": "In the comparison with measurements, six of the seven contacts on Ge whose electron barriers were calculated under 0.35 eV measure 0.49 to 0.60 eV. So a low calculated electron barrier on Ge, or a high one for holes, is probably not a real contact's.", "notes": ["every interface is clean and at 0 K; the search lets the outer 3 to 4 Å of each crystal mix, which for a reactive metal can take up most or all of the contact, as that may be only 11 Å thick", "the search is short and can miss the lowest arrangement, and the barriers have no image lowering or band bending", "the k-mesh is shifted to leave out the zone's centre, so states at a band's very edge aren't sampled; a negative barrier means that the Fermi level lies in the band, and its size is rough", "VASP supplied the band edges' small steps from the k-mesh to the true extrema, and the spin–orbit shift"], "caution": "Some of these results are doubtful; see the notes after them.", "electron_barrier_eV": 0.51, "hole_barrier_eV": 0.15, "hse06_band_gap_eV": 0.65, "interface_energy_J_per_m2": 0.75, "interface_energy_with_no_reservoir_J_per_m2": 1.04, "values_are": "means over the cells", "cells_without_a_result": 0, "barrier_standard_error_eV": 0.08, "barrier_standard_error_is": "from the 0.14 eV by which such a contact's cells usually scatter", "chemical_potentials_against_the_elements_eV": {"Ge": 0.0, "Au": -0.73, "Al": -0.36}, "cells": [{"contact_face": "(111)", "contact_strains_percent": [-5.6, -5.6], "area_angstrom2": 41.8, "formula": "Al24Au9Ge42", "electron_barrier_eV": 0.49, "hole_barrier_eV": 0.16, "interface_energy_J_per_m2": 0.62, "k_mesh": [4, 4, 1], "largest_force_eV_per_angstrom": 0.037, "relaxation_settled": true, "thickest_mixed_layer_angstrom": 0.0, "contact_atoms": 33, "contact_atoms_over_3.6_angstrom_from_the_semiconductors": 21, "structure_from_the_learned_potential": {"lattice_angstrom": [[0.0, 6.951, 0.0], [-6.02, -3.476, 0.0], [-0.023, -2.322, 36.557]], "species": ["Au", "Au", "Au", "Al", "Al", "Al", "Al", "Al", "Al", "Ge", "Ge", "Ge", "Ge", "Ge", "Ge", "Ge", "Ge", "Ge", "Ge", "Ge", "Ge", "Ge", "Ge", "Ge", "Ge", "Ge", "Ge", "Ge", "Ge", "Ge", "Ge", "Ge", "Ge", "Ge", "Ge", "Ge", "Ge", "Ge", "Ge", "Ge", "Ge", "Ge", "Ge", "Ge", "Ge", "Ge", "Ge", "Ge", "Ge", "Ge", "Ge", "Al", "Al", "Al", "Al", "Al", "Al", "Au", "Au", "Au", "Al", "Al", "Al", "Al", "Al", "Al", "Au", "Au", "Au", "Al", "Al", "Al", "Al", "Al", "Al"], "cartesian_positions_angstrom": [[-1.988, 5.798, -14.57], [-3.995, 2.322, -14.57], [-6.002, -1.153, -14.57], [-1.989, 3.482, -13.615], [-6.002, 3.482, -13.615], [-3.995, 0.006, -13.615], [-1.99, 5.794, -11.924], [-3.997, 2.319, -11.924], [-6.004, -1.157, -11.923], [-3.997, 0.001, -11.051], [-1.99, 3.476, -11.051], [-6.003, 3.476, -11.051], [-4.006, 0.0, -8.614], [-1.999, 3.476, -8.614], [-6.013, 3.477, -8.614], [-2.0, 1.159, -7.786], [-4.007, 4.634, -7.787], [-6.014, 1.159, -7.787], [-2.007, 1.158, -5.325], [-4.013, -2.317, -5.325], [0.0, 4.634, -5.325], [0.0, 2.317, -4.506], [-2.007, 5.793, -4.506], [-4.013, 2.317, -4.506], [0.0, 2.317, -2.048], [-2.007, -1.158, -2.048], [-4.013, 2.317, -2.048], [-4.013, 0.0, -1.229], [0.0, 6.951, -1.229], [-2.007, 3.476, -1.229], [-4.013, 0.0, 1.229], [0.0, 0.0, 1.229], [-2.007, 3.476, 1.229], [-2.007, 1.158, 2.048], [-4.013, 4.634, 2.048], [0.0, 4.634, 2.048], [-2.007, 1.158, 4.506], [-4.013, -2.317, 4.506], [0.0, 4.634, 4.506], [0.0, 2.317, 5.325], [-2.007, 5.793, 5.325], [-4.013, 2.317, 5.325], [-2.01, 5.793, 7.784], [-6.024, -1.158, 7.784], [-4.018, 2.317, 7.784], [-2.012, 3.476, 8.613], [-6.025, 3.477, 8.613], [-4.018, 0.0, 8.613], [-2.02, 3.481, 11.048], [-4.027, 0.005, 11.048], [-6.033, 3.481, 11.048], [-2.018, 1.162, 11.922], [-6.032, 1.162, 11.922], [-4.025, 4.638, 11.922], [-4.019, 0.001, 13.611], [-2.013, 3.477, 13.611], [-6.026, 3.477, 13.611], [-2.012, 1.16, 14.568], [-6.026, 1.16, 14.568], [-4.019, 4.636, 14.568], [-4.02, 2.32, 15.652], [-6.027, -1.156, 15.652], [-2.013, 5.795, 15.652], [-2.012, 1.158, 17.231], [-4.019, 4.633, 17.231], [-6.026, 1.158, 17.231], [-4.018, 2.316, 18.277], [-6.025, -1.16, 18.277], [-2.011, 5.792, 18.277], [-6.026, 3.476, 19.321], [-2.013, 3.476, 19.321], [-4.019, 0.0, 19.321], [-4.019, 2.317, 20.902], [-6.026, -1.158, 20.902], [-2.012, 5.793, 20.902]]}, "structure_relaxed_in_r2scan": {"lattice_angstrom": [[0.0, 6.951, 0.0], [-6.02, -3.476, 0.0], [-0.012, -2.321, 36.585]], "species": ["Au", "Au", "Au", "Al", "Al", "Al", "Al", "Al", "Al", "Ge", "Ge", "Ge", "Ge", "Ge", "Ge", "Ge", "Ge", "Ge", "Ge", "Ge", "Ge", "Ge", "Ge", "Ge", "Ge", "Ge", "Ge", "Ge", "Ge", "Ge", "Ge", "Ge", "Ge", "Ge", "Ge", "Ge", "Ge", "Ge", "Ge", "Ge", "Ge", "Ge", "Ge", "Ge", "Ge", "Ge", "Ge", "Ge", "Ge", "Ge", "Ge", "Al", "Al", "Al", "Al", "Al", "Al", "Au", "Au", "Au", "Al", "Al", "Al", "Al", "Al", "Al", "Au", "Au", "Au", "Al", "Al", "Al", "Al", "Al", "Al"], "cartesian_positions_angstrom": [[-2.008, 5.801, -14.587], [-4.015, 2.325, -14.587], [-6.021, -1.15, -14.587], [-1.995, 3.476, -13.599], [-6.008, 3.476, -13.599], [-4.002, 0.001, -13.599], [-2.022, 5.808, -11.924], [-4.029, 2.332, -11.924], [-6.035, -1.143, -11.924], [-4.027, 0.014, -11.04], [-2.02, 3.489, -11.04], [-6.033, 3.489, -11.04], [-4.012, 0.002, -8.593], [-2.006, 3.477, -8.593], [-6.019, 3.477, -8.593], [-1.997, 1.155, -7.785], [-4.004, 4.631, -7.785], [-6.01, 1.155, -7.785], [-2.007, 1.158, -5.325], [-4.013, -2.317, -5.325], [0.0, 4.634, -5.325], [0.0, 2.317, -4.506], [-2.007, 5.793, -4.506], [-4.013, 2.317, -4.506], [0.0, 2.317, -2.048], [-2.007, -1.158, -2.048], [-4.013, 2.317, -2.048], [-4.013, 0.0, -1.229], [0.0, 6.951, -1.229], [-2.007, 3.476, -1.229], [-4.013, 0.0, 1.229], [0.0, 0.0, 1.229], [-2.007, 3.476, 1.229], [-2.007, 1.158, 2.048], [-4.013, 4.634, 2.048], [0.0, 4.634, 2.048], [-2.007, 1.158, 4.506], [-4.013, -2.317, 4.506], [0.0, 4.634, 4.506], [0.0, 2.317, 5.325], [-2.007, 5.793, 5.325], [-4.013, 2.317, 5.325], [-2.018, 5.799, 7.786], [-6.031, -1.153, 7.786], [-4.024, 2.323, 7.786], [-2.008, 3.477, 8.599], [-6.022, 3.476, 8.598], [-4.016, 0.001, 8.598], [-1.991, 3.466, 11.046], [-3.997, -0.01, 11.046], [-6.004, 3.466, 11.046], [-1.989, 1.147, 11.928], [-6.002, 1.147, 11.928], [-3.996, 4.623, 11.928], [-4.023, 0.003, 13.604], [-2.017, 3.479, 13.604], [-6.03, 3.479, 13.604], [-2.004, 1.155, 14.589], [-6.017, 1.155, 14.589], [-4.011, 4.63, 14.589], [-4.008, 2.312, 15.683], [-6.015, -1.164, 15.683], [-2.002, 5.788, 15.683], [-1.992, 1.147, 17.242], [-3.998, 4.623, 17.242], [-6.005, 1.147, 17.242], [-4.018, 2.317, 18.293], [-6.025, -1.159, 18.293], [-2.012, 5.792, 18.293], [-6.045, 3.487, 19.344], [-2.031, 3.487, 19.344], [-4.038, 0.011, 19.344], [-4.029, 2.322, 20.904], [-6.035, -1.154, 20.904], [-2.022, 5.798, 20.904]]}}, {"contact_face": "(111)", "contact_strains_percent": [-5.6, -5.6], "area_angstrom2": 41.8, "formula": "Al24Au9Ge42", "electron_barrier_eV": 0.42, "hole_barrier_eV": 0.23, "interface_energy_J_per_m2": 0.6, "k_mesh": [4, 4, 1], "largest_force_eV_per_angstrom": 0.033, "relaxation_settled": true, "thickest_mixed_layer_angstrom": 0.0, "contact_atoms": 33, "contact_atoms_over_3.6_angstrom_from_the_semiconductors": 21, "structure_from_the_learned_potential": {"lattice_angstrom": [[0.0, 6.951, 0.0], [-6.02, -3.476, 0.0], [-2.014, -1.16, 36.634]], "species": ["Au", "Au", "Au", "Al", "Al", "Al", "Al", "Al", "Al", "Ge", "Ge", "Ge", "Ge", "Ge", "Ge", "Ge", "Ge", "Ge", "Ge", "Ge", "Ge", "Ge", "Ge", "Ge", "Ge", "Ge", "Ge", "Ge", "Ge", "Ge", "Ge", "Ge", "Ge", "Ge", "Ge", "Ge", "Ge", "Ge", "Ge", "Ge", "Ge", "Ge", "Ge", "Ge", "Ge", "Ge", "Ge", "Ge", "Ge", "Ge", "Ge", "Al", "Al", "Al", "Al", "Al", "Al", "Au", "Au", "Au", "Al", "Al", "Al", "Al", "Al", "Al", "Au", "Au", "Au", "Al", "Al", "Al", "Al", "Al", "Al"], "cartesian_positions_angstrom": [[-6.011, 1.16, -14.61], [-4.004, 4.636, -14.61], [-1.998, 1.16, -14.61], [-1.998, 3.478, -13.645], [-4.005, 0.002, -13.645], [-6.011, 3.478, -13.645], [-6.012, 1.158, -11.964], [-4.005, 4.633, -11.964], [-1.999, 1.157, -11.964], [-2.0, 3.473, -11.075], [-4.006, -0.003, -11.075], [-6.013, 3.473, -11.075], [-4.007, 0.0, -8.626], [-1.999, 3.475, -8.626], [-6.013, 3.476, -8.626], [-6.014, 1.159, -7.785], [-2.001, 1.158, -7.786], [-4.007, 4.634, -7.786], [-2.007, 1.158, -5.325], [-4.013, -2.317, -5.325], [0.0, 4.634, -5.325], [0.0, 2.317, -4.506], [-2.007, 5.793, -4.506], [-4.013, 2.317, -4.506], [0.0, 2.317, -2.048], [-2.007, -1.158, -2.048], [-4.013, 2.317, -2.048], [-4.013, 0.0, -1.229], [0.0, 6.951, -1.229], [-2.007, 3.476, -1.229], [-4.013, 0.0, 1.229], [0.0, 0.0, 1.229], [-2.007, 3.476, 1.229], [-2.007, 1.158, 2.048], [-4.013, 4.634, 2.048], [0.0, 4.634, 2.048], [-2.007, 1.158, 4.506], [-4.013, -2.317, 4.506], [0.0, 4.634, 4.506], [0.0, 2.317, 5.325], [-2.007, 5.793, 5.325], [-4.013, 2.317, 5.325], [-2.01, -1.158, 7.784], [-4.019, 2.317, 7.783], [-6.025, -1.156, 7.783], [-6.025, 3.478, 8.624], [-2.013, 3.476, 8.624], [-4.017, 0.0, 8.625], [-6.027, 3.477, 11.07], [-4.02, 0.001, 11.07], [-2.014, 3.476, 11.071], [-2.013, 5.793, 11.958], [-4.02, 2.318, 11.958], [-6.026, -1.158, 11.958], [-2.01, 3.475, 13.637], [-6.023, 3.475, 13.637], [-4.017, -0.0, 13.637], [-2.009, 5.792, 14.604], [-4.016, 2.316, 14.604], [-6.022, -1.159, 14.604], [-2.01, 1.158, 15.686], [-6.024, 1.158, 15.686], [-4.017, 4.634, 15.686], [-6.021, -1.16, 17.266], [-4.015, 2.316, 17.266], [-2.008, 5.791, 17.266], [-2.007, 1.157, 18.313], [-6.02, 1.157, 18.313], [-4.014, 4.632, 18.313], [-4.015, -0.001, 19.357], [-2.008, 3.474, 19.357], [-6.022, 3.474, 19.357], [-2.007, 1.159, 20.939], [-6.02, 1.159, 20.939], [-4.013, 4.635, 20.939]]}, "structure_relaxed_in_r2scan": {"lattice_angstrom": [[0.0, 6.951, 0.0], [-6.02, -3.476, 0.0], [-2.011, -1.16, 36.618]], "species": ["Au", "Au", "Au", "Al", "Al", "Al", "Al", "Al", "Al", "Ge", "Ge", "Ge", "Ge", "Ge", "Ge", "Ge", "Ge", "Ge", "Ge", "Ge", "Ge", "Ge", "Ge", "Ge", "Ge", "Ge", "Ge", "Ge", "Ge", "Ge", "Ge", "Ge", "Ge", "Ge", "Ge", "Ge", "Ge", "Ge", "Ge", "Ge", "Ge", "Ge", "Ge", "Ge", "Ge", "Ge", "Ge", "Ge", "Ge", "Ge", "Ge", "Al", "Al", "Al", "Al", "Al", "Al", "Au", "Au", "Au", "Al", "Al", "Al", "Al", "Al", "Al", "Au", "Au", "Au", "Al", "Al", "Al", "Al", "Al", "Al"], "cartesian_positions_angstrom": [[-6.008, 1.154, -14.607], [-4.002, 4.629, -14.607], [-1.995, 1.154, -14.607], [-2.008, 3.478, -13.618], [-4.015, 0.003, -13.618], [-6.021, 3.478, -13.618], [-5.992, 1.147, -11.946], [-3.985, 4.623, -11.946], [-1.979, 1.147, -11.946], [-1.979, 3.465, -11.059], [-3.986, -0.01, -11.058], [-5.992, 3.466, -11.059], [-4.029, 0.01, -8.598], [-2.022, 3.485, -8.598], [-6.035, 3.486, -8.598], [-6.025, 1.163, -7.784], [-2.012, 1.162, -7.784], [-4.017, 4.638, -7.784], [-2.007, 1.158, -5.325], [-4.013, -2.317, -5.325], [0.0, 4.634, -5.325], [0.0, 2.317, -4.506], [-2.007, 5.793, -4.506], [-4.013, 2.317, -4.506], [0.0, 2.317, -2.048], [-2.007, -1.158, -2.048], [-4.013, 2.317, -2.048], [-4.013, 0.0, -1.229], [0.0, 6.951, -1.229], [-2.007, 3.476, -1.229], [-4.013, 0.0, 1.229], [0.0, 0.0, 1.229], [-2.007, 3.476, 1.229], [-2.007, 1.158, 2.048], [-4.013, 4.634, 2.048], [0.0, 4.634, 2.048], [-2.007, 1.158, 4.506], [-4.013, -2.317, 4.506], [0.0, 4.634, 4.506], [0.0, 2.317, 5.325], [-2.007, 5.793, 5.325], [-4.013, 2.317, 5.325], [-1.999, -1.163, 7.783], [-4.008, 2.312, 7.783], [-6.013, -1.162, 7.783], [-6.003, 3.466, 8.598], [-1.991, 3.465, 8.598], [-3.995, -0.011, 8.598], [-6.044, 3.487, 11.059], [-4.038, 0.011, 11.059], [-2.031, 3.487, 11.059], [-2.031, 5.804, 11.946], [-4.038, 2.329, 11.946], [-6.045, -1.147, 11.946], [-2.002, 3.472, 13.618], [-6.016, 3.472, 13.618], [-4.009, -0.004, 13.618], [-2.015, 5.796, 14.608], [-4.022, 2.32, 14.608], [-6.029, -1.155, 14.608], [-2.018, 1.164, 15.698], [-6.031, 1.164, 15.698], [-4.025, 4.639, 15.698], [-6.041, -1.148, 17.26], [-4.034, 2.328, 17.26], [-2.027, 5.803, 17.26], [-2.008, 1.158, 18.31], [-6.021, 1.158, 18.31], [-4.014, 4.633, 18.31], [-3.994, -0.013, 19.36], [-1.988, 3.463, 19.36], [-6.001, 3.463, 19.36], [-1.996, 1.151, 20.921], [-6.01, 1.151, 20.921], [-4.003, 4.627, 20.921]]}}, {"contact_face": "(111)", "contact_strains_percent": [-5.6, -5.6], "area_angstrom2": 97.6, "formula": "Al57Au28Ge112", "electron_barrier_eV": 0.6, "hole_barrier_eV": 0.05, "interface_energy_J_per_m2": 1.03, "rough_electron_barriers_at_the_semiconductors_upper_and_lower_faces_from_the_field_in_its_middle_eV": [0.67, 0.53], "k_mesh": [4, 4, 1], "largest_force_eV_per_angstrom": 0.054, "relaxation_settled": true, "thickest_mixed_layer_angstrom": 0.0, "contact_atoms": 85, "contact_atoms_over_3.6_angstrom_from_the_semiconductors": 68, "structure_from_the_learned_potential": {"lattice_angstrom": [[-2.007, 10.427, 0.0], [-8.027, -6.951, 0.0], [-2.514, 1.49, 41.815]], "species": ["Al", "Al", "Al", "Al", "Al", "Al", "Al", "Au", "Au", "Au", "Au", "Au", "Au", "Au", "Al", "Al", "Al", "Al", "Al", "Al", "Al", "Ge", "Ge", "Ge", "Ge", "Ge", "Ge", "Ge", "Ge", "Ge", "Ge", "Ge", "Ge", "Ge", "Ge", "Ge", "Ge", "Ge", "Ge", "Ge", "Ge", "Ge", "Ge", "Ge", "Ge", "Ge", "Ge", "Ge", "Ge", "Ge", "Ge", "Ge", "Ge", "Ge", "Ge", "Ge", "Ge", "Ge", "Ge", "Ge", "Ge", "Ge", "Ge", "Ge", "Ge", "Ge", "Ge", "Ge", "Ge", "Ge", "Ge", "Ge", "Ge", "Ge", "Ge", "Ge", "Ge", "Ge", "Ge", "Ge", "Ge", "Ge", "Ge", "Ge", "Ge", "Ge", "Ge", "Ge", "Ge", "Ge", "Ge", "Ge", "Ge", "Ge", "Ge", "Ge", "Ge", "Ge", "Ge", "Ge", "Ge", "Ge", "Ge", "Ge", "Ge", "Ge", "Ge", "Ge", "Ge", "Ge", "Ge", "Ge", "Ge", "Ge", "Ge", "Ge", "Ge", "Ge", "Ge", "Ge", "Ge", "Ge", "Ge", "Ge", "Ge", "Ge", "Ge", "Ge", "Ge", "Ge", "Ge", "Ge", "Ge", "Al", "Al", "Al", "Al", "Al", "Al", "Al", "Al", "Au", "Au", "Au", "Au", "Au", "Au", "Au", "Al", "Al", "Al", "Al", "Al", "Al", "Al", "Al", "Al", "Al", "Al", "Al", "Al", "Al", "Au", "Au", "Au", "Au", "Au", "Au", "Au", "Al", "Al", "Al", "Al", "Al", "Al", "Al", "Al", "Al", "Al", "Al", "Al", "Al", "Al", "Au", "Au", "Au", "Au", "Au", "Au", "Au", "Al", "Al", "Al", "Al", "Al", "Al", "Al"], "cartesian_positions_angstrom": [[-5.571, 5.494, -16.4], [-2.397, 3.022, -16.288], [-6.586, -2.476, -16.226], [-3.0, -1.02, -16.288], [-9.292, 3.882, -16.234], [-1.744, 6.995, -16.195], [-6.094, 1.463, -16.008], [-4.093, 7.249, -15.411], [-1.569, 0.831, -15.41], [-5.861, -4.692, -15.373], [-8.896, -2.181, -15.332], [-4.677, 3.442, -15.25], [-5.155, -0.742, -14.918], [-8.431, 1.841, -14.874], [-8.133, -4.374, -14.328], [-3.119, 5.235, -14.261], [-3.73, 1.312, -14.262], [-2.929, 9.13, -14.226], [-4.279, -3.126, -14.179], [-7.574, -0.442, -14.165], [-6.875, 3.828, -14.115], [-8.102, 2.353, -12.174], [-5.879, -1.196, -12.166], [-6.003, 5.947, -11.985], [-2.161, 5.715, -11.955], [-3.919, 2.248, -11.948], [-1.898, -1.201, -11.894], [-8.038, -4.595, -11.877], [-8.048, -0.029, -11.327], [-5.975, 3.493, -11.282], [-3.947, -0.043, -11.075], [-6.037, -3.457, -11.065], [-7.999, -6.902, -11.048], [-1.999, 3.46, -10.996], [-4.004, 6.968, -10.933], [-8.018, -0.001, -8.751], [-6.029, 3.48, -8.728], [-4.013, -0.027, -8.608], [-6.025, -3.441, -8.603], [-9.99, 3.478, -8.594], [-2.017, 3.464, -8.558], [-4.008, 6.948, -8.518], [-6.029, 1.164, -7.831], [-7.998, 4.654, -7.795], [-8.036, -2.29, -7.794], [-1.97, 8.104, -7.792], [-4.038, 4.612, -7.779], [-1.996, 1.134, -7.783], [-4.017, -2.319, -7.757], [-8.027, -2.317, -5.325], [-2.007, 8.11, -5.325], [-6.02, 1.158, -5.325], [-8.027, 4.634, -5.325], [-2.007, 1.158, -5.325], [-4.013, 4.634, -5.325], [-4.013, -2.317, -5.325], [-6.02, -1.158, -4.506], [-8.027, 2.317, -4.506], [-4.013, 2.317, -4.506], [-6.02, 5.793, -4.506], [-8.027, -4.634, -4.506], [-2.007, 5.793, -4.506], [-2.007, -1.158, -4.506], [-6.02, -1.158, -2.048], [-8.027, 2.317, -2.048], [-4.013, 2.317, -2.048], [-6.02, 5.793, -2.048], [-8.027, -4.634, -2.048], [-2.007, 5.793, -2.048], [-2.007, -1.158, -2.048], [-4.013, 0.0, -1.229], [-6.02, 3.476, -1.229], [-2.007, 3.476, -1.229], [-4.013, 6.951, -1.229], [-6.02, -3.476, -1.229], [-8.027, 0.0, -1.229], [-2.007, 10.427, -1.229], [-4.013, 0.0, 1.229], [-6.02, 3.476, 1.229], [-2.007, 3.476, 1.229], [-4.013, 6.951, 1.229], [-6.02, -3.476, 1.229], [-8.027, 0.0, 1.229], [0.0, 0.0, 1.229], [-2.007, 1.158, 2.048], [-4.013, 4.634, 2.048], [-8.027, -2.317, 2.048], [-2.007, 8.11, 2.048], [-4.013, -2.317, 2.048], [-6.02, 1.158, 2.048], [-8.027, 4.634, 2.048], [-2.007, 1.158, 4.506], [-4.013, 4.634, 4.506], [-8.027, -2.317, 4.506], [-2.007, 8.11, 4.506], [-4.013, -2.317, 4.506], [-6.02, 1.158, 4.506], [-8.027, 4.634, 4.506], [-8.027, -4.634, 5.325], [-2.007, 5.793, 5.325], [-6.02, -1.158, 5.325], [-8.027, 2.317, 5.325], [-2.007, -1.158, 5.325], [-4.013, 2.317, 5.325], [-6.02, 5.793, 5.325], [-2.014, -1.165, 7.767], [-8.035, 2.323, 7.768], [-2.005, 5.794, 7.767], [-4.018, 2.317, 7.795], [-5.99, -1.214, 7.81], [-8.0, -4.574, 7.811], [-6.092, 5.791, 7.81], [-0.018, 0.038, 8.534], [-4.046, 6.922, 8.533], [-7.993, -0.008, 8.535], [-6.041, 3.464, 8.625], [-3.999, -0.008, 8.623], [-2.016, 3.497, 8.626], [-6.026, -3.474, 8.891], [-0.062, 0.049, 10.96], [-4.038, 6.878, 10.959], [-7.965, 0.024, 10.961], [-3.962, 0.01, 11.093], [-6.054, 3.419, 11.095], [-2.055, 3.524, 11.098], [-2.018, 8.109, 11.602], [-6.029, -3.478, 11.62], [-1.987, 1.23, 11.961], [-5.981, 1.096, 11.963], [-4.104, 4.624, 11.967], [-3.804, -2.271, 12.083], [-8.187, -2.148, 12.089], [-8.108, 4.418, 12.095], [-2.015, 8.11, 14.026], [-2.665, -1.986, 14.39], [-8.43, 3.287, 14.404], [-9.009, -1.314, 14.399], [-5.585, 0.661, 14.43], [-1.827, 1.789, 14.428], [-4.686, 4.513, 14.436], [-6.05, -3.481, 14.536], [-0.841, -0.314, 15.494], [-7.9, 0.86, 15.494], [-3.338, 6.405, 15.502], [-4.036, 2.33, 15.58], [-6.965, 4.899, 15.61], [-8.368, -3.396, 15.603], [-4.796, -1.518, 15.584], [-7.368, -5.474, 16.559], [-6.369, 2.63, 16.541], [-3.146, 0.152, 16.526], [-2.601, 4.185, 16.547], [-5.647, 6.797, 16.552], [-7.097, -1.345, 16.542], [-2.016, 8.119, 16.854], [-7.092, 4.861, 18.203], [-3.424, 6.278, 18.232], [-4.684, -1.597, 18.177], [-7.748, 0.841, 18.214], [-0.911, -0.177, 18.218], [-4.046, 2.33, 18.174], [-8.344, -3.263, 18.198], [-5.706, 6.716, 19.215], [-2.008, 8.116, 19.359], [-3.204, 0.18, 19.216], [-6.329, 2.672, 19.232], [-7.423, -5.377, 19.227], [-2.592, 4.114, 19.248], [-6.976, -1.354, 19.189], [-8.589, 2.952, 20.366], [-4.896, 4.516, 20.24], [-6.032, -3.493, 20.198], [-1.195, 5.94, 20.315], [-2.287, -1.917, 20.318], [-5.524, 0.486, 20.226], [-1.711, 1.954, 20.258], [-5.715, 6.693, 21.859], [-2.001, 8.115, 21.95], [-3.247, 0.177, 21.856], [-6.324, 2.685, 21.883], [-7.453, -5.347, 21.876], [-2.578, 4.103, 21.903], [-6.914, -1.352, 21.816], [-2.276, -1.914, 22.96], [-8.601, 2.969, 23.056], [-1.732, 1.905, 22.905], [-4.886, 4.521, 22.867], [-6.034, -3.492, 22.812], [-1.134, 5.955, 22.942], [-5.548, 0.499, 22.875], [-7.175, 4.822, 23.941], [-3.437, 6.322, 23.906], [-4.616, -1.647, 23.836], [-7.783, 0.831, 24.052], [-0.822, -0.163, 24.092], [-4.06, 2.322, 23.839], [-8.349, -3.196, 23.86]]}, "structure_relaxed_in_r2scan": {"lattice_angstrom": [[-2.007, 10.427, 0.0], [-8.027, -6.951, 0.0], [-2.519, 1.437, 41.801]], "species": ["Al", "Al", "Al", "Al", "Al", "Al", "Al", "Au", "Au", "Au", "Au", "Au", "Au", "Au", "Al", "Al", "Al", "Al", "Al", "Al", "Al", "Ge", "Ge", "Ge", "Ge", "Ge", "Ge", "Ge", "Ge", "Ge", "Ge", "Ge", "Ge", "Ge", "Ge", "Ge", "Ge", "Ge", "Ge", "Ge", "Ge", "Ge", "Ge", "Ge", "Ge", "Ge", "Ge", "Ge", "Ge", "Ge", "Ge", "Ge", "Ge", "Ge", "Ge", "Ge", "Ge", "Ge", "Ge", "Ge", "Ge", "Ge", "Ge", "Ge", "Ge", "Ge", "Ge", "Ge", "Ge", "Ge", "Ge", "Ge", "Ge", "Ge", "Ge", "Ge", "Ge", "Ge", "Ge", "Ge", "Ge", "Ge", "Ge", "Ge", "Ge", "Ge", "Ge", "Ge", "Ge", "Ge", "Ge", "Ge", "Ge", "Ge", "Ge", "Ge", "Ge", "Ge", "Ge", "Ge", "Ge", "Ge", "Ge", "Ge", "Ge", "Ge", "Ge", "Ge", "Ge", "Ge", "Ge", "Ge", "Ge", "Ge", "Ge", "Ge", "Ge", "Ge", "Ge", "Ge", "Ge", "Ge", "Ge", "Ge", "Ge", "Ge", "Ge", "Ge", "Ge", "Ge", "Ge", "Ge", "Ge", "Al", "Al", "Al", "Al", "Al", "Al", "Al", "Al", "Au", "Au", "Au", "Au", "Au", "Au", "Au", "Al", "Al", "Al", "Al", "Al", "Al", "Al", "Al", "Al", "Al", "Al", "Al", "Al", "Al", "Au", "Au", "Au", "Au", "Au", "Au", "Au", "Al", "Al", "Al", "Al", "Al", "Al", "Al", "Al", "Al", "Al", "Al", "Al", "Al", "Al", "Au", "Au", "Au", "Au", "Au", "Au", "Au", "Al", "Al", "Al", "Al", "Al", "Al", "Al"], "cartesian_positions_angstrom": [[-5.583, 5.524, -16.407], [-2.365, 3.062, -16.269], [-6.582, -2.479, -16.242], [-3.014, -1.02, -16.274], [-9.346, 3.91, -16.226], [-1.73, 7.056, -16.153], [-6.082, 1.494, -15.987], [-4.09, 7.254, -15.399], [-1.621, 0.84, -15.395], [-5.876, -4.702, -15.395], [-8.874, -2.121, -15.329], [-4.652, 3.482, -15.288], [-5.175, -0.737, -14.922], [-8.413, 1.918, -14.847], [-8.157, -4.348, -14.334], [-3.102, 5.235, -14.214], [-3.764, 1.355, -14.224], [-2.933, 9.148, -14.206], [-4.288, -3.162, -14.167], [-7.565, -0.385, -14.144], [-6.783, 3.904, -14.06], [-8.112, 2.307, -12.157], [-5.893, -1.177, -12.127], [-6.001, 5.918, -11.962], [-2.166, 5.715, -11.914], [-3.943, 2.233, -11.899], [-1.923, -1.198, -11.883], [-8.041, -4.614, -11.883], [-8.063, -0.045, -11.249], [-5.993, 3.471, -11.241], [-3.957, -0.048, -11.04], [-6.039, -3.468, -11.078], [-8.002, -6.924, -11.048], [-2.005, 3.441, -11.0], [-4.008, 6.97, -10.928], [-8.025, -0.02, -8.696], [-6.04, 3.468, -8.697], [-4.011, -0.04, -8.585], [-6.028, -3.449, -8.609], [-9.993, 3.472, -8.593], [-2.017, 3.454, -8.563], [-4.02, 6.946, -8.513], [-6.025, 1.15, -7.826], [-8.005, 4.648, -7.797], [-8.036, -2.316, -7.792], [-1.984, 8.102, -7.794], [-4.033, 4.607, -7.788], [-1.996, 1.129, -7.788], [-4.024, -2.33, -7.754], [-8.027, -2.317, -5.325], [-2.007, 8.11, -5.325], [-6.02, 1.158, -5.325], [-8.027, 4.634, -5.325], [-2.007, 1.158, -5.325], [-4.013, 4.634, -5.325], [-4.013, -2.317, -5.325], [-6.02, -1.158, -4.506], [-8.027, 2.317, -4.506], [-4.013, 2.317, -4.506], [-6.02, 5.793, -4.506], [-8.027, -4.634, -4.506], [-2.007, 5.793, -4.506], [-2.007, -1.158, -4.506], [-6.02, -1.158, -2.048], [-8.027, 2.317, -2.048], [-4.013, 2.317, -2.048], [-6.02, 5.793, -2.048], [-8.027, -4.634, -2.048], [-2.007, 5.793, -2.048], [-2.007, -1.158, -2.048], [-4.013, 0.0, -1.229], [-6.02, 3.476, -1.229], [-2.007, 3.476, -1.229], [-4.013, 6.951, -1.229], [-6.02, -3.476, -1.229], [-8.027, 0.0, -1.229], [-2.007, 10.427, -1.229], [-4.013, 0.0, 1.229], [-6.02, 3.476, 1.229], [-2.007, 3.476, 1.229], [-4.013, 6.951, 1.229], [-6.02, -3.476, 1.229], [-8.027, 0.0, 1.229], [0.0, 0.0, 1.229], [-2.007, 1.158, 2.048], [-4.013, 4.634, 2.048], [-8.027, -2.317, 2.048], [-2.007, 8.11, 2.048], [-4.013, -2.317, 2.048], [-6.02, 1.158, 2.048], [-8.027, 4.634, 2.048], [-2.007, 1.158, 4.506], [-4.013, 4.634, 4.506], [-8.027, -2.317, 4.506], [-2.007, 8.11, 4.506], [-4.013, -2.317, 4.506], [-6.02, 1.158, 4.506], [-8.027, 4.634, 4.506], [-8.027, -4.634, 5.325], [-2.007, 5.793, 5.325], [-6.02, -1.158, 5.325], [-8.027, 2.317, 5.325], [-2.007, -1.158, 5.325], [-4.013, 2.317, 5.325], [-6.02, 5.793, 5.325], [-2.013, -1.163, 7.772], [-8.035, 2.329, 7.772], [-2.0, 5.799, 7.77], [-4.016, 2.322, 7.803], [-5.991, -1.191, 7.814], [-8.015, -4.587, 7.815], [-6.071, 5.785, 7.812], [-0.017, 0.031, 8.534], [-4.034, 6.928, 8.524], [-7.998, 0.002, 8.529], [-6.037, 3.463, 8.623], [-3.993, -0.002, 8.618], [-2.015, 3.502, 8.619], [-6.021, -3.475, 8.822], [-0.067, 0.05, 10.966], [-4.029, 6.884, 10.952], [-7.964, 0.036, 10.958], [-3.964, 0.014, 11.09], [-6.048, 3.428, 11.097], [-2.045, 3.53, 11.092], [-2.014, 8.111, 11.588], [-6.02, -3.467, 11.497], [-1.99, 1.236, 11.937], [-5.979, 1.105, 11.942], [-4.088, 4.631, 11.937], [-3.803, -2.268, 12.045], [-8.163, -2.15, 12.049], [-8.1, 4.438, 12.056], [-2.012, 8.108, 14.011], [-2.66, -1.989, 14.367], [-8.439, 3.313, 14.377], [-8.99, -1.318, 14.37], [-5.586, 0.652, 14.405], [-1.832, 1.819, 14.4], [-4.67, 4.51, 14.402], [-6.058, -3.487, 14.55], [-0.858, -0.305, 15.494], [-7.905, 0.884, 15.5], [-3.31, 6.387, 15.508], [-4.054, 2.325, 15.581], [-6.95, 4.91, 15.612], [-8.356, -3.403, 15.61], [-4.804, -1.536, 15.579], [-7.364, -5.487, 16.561], [-6.372, 2.637, 16.538], [-3.16, 0.145, 16.508], [-2.592, 4.161, 16.53], [-5.613, 6.798, 16.548], [-7.104, -1.327, 16.538], [-2.026, 8.13, 16.836], [-7.093, 4.871, 18.207], [-3.418, 6.261, 18.245], [-4.706, -1.624, 18.166], [-7.759, 0.844, 18.23], [-0.92, -0.176, 18.234], [-4.059, 2.317, 18.178], [-8.342, -3.269, 18.199], [-5.694, 6.717, 19.23], [-2.013, 8.121, 19.363], [-3.223, 0.156, 19.206], [-6.33, 2.686, 19.236], [-7.413, -5.376, 19.238], [-2.584, 4.091, 19.246], [-6.983, -1.352, 19.193], [-8.58, 2.946, 20.355], [-4.878, 4.515, 20.229], [-6.017, -3.484, 20.185], [-1.2, 5.943, 20.283], [-2.274, -1.924, 20.317], [-5.528, 0.492, 20.205], [-1.706, 1.928, 20.227], [-5.712, 6.681, 21.88], [-2.006, 8.115, 21.966], [-3.262, 0.167, 21.855], [-6.319, 2.688, 21.905], [-7.463, -5.355, 21.89], [-2.58, 4.08, 21.897], [-6.925, -1.353, 21.816], [-2.278, -1.902, 22.967], [-8.588, 2.959, 23.06], [-1.744, 1.886, 22.887], [-4.863, 4.516, 22.866], [-6.033, -3.492, 22.789], [-1.149, 5.934, 22.906], [-5.544, 0.487, 22.861], [-7.148, 4.822, 23.916], [-3.424, 6.338, 23.897], [-4.612, -1.655, 23.831], [-7.783, 0.798, 24.013], [-0.8, -0.158, 24.089], [-4.062, 2.308, 23.83], [-8.344, -3.209, 23.822]]}}], "notes_on_the_results": {"notes": ["at hole barriers under 0.02 eV the Fermi level is inside r²SCAN's own valence band, whose holes may hold the barrier up", "the search could add or remove atoms at the chemical potentials given, as if from a reservoir, and the interface energy includes what that gained; had the two crystals been their only source, with pure elements left over, the same cells would give 1.04 J/m², or less if those elements reacted in turn"]}, "run_times": ["structure search with the learned potential PET-MAD, 3 runs (75 to 197 atoms): 291 to 975 s each on 16 vCPUs (AMD EPYC, Intel Xeon).", "r²SCAN relaxation in our DFT code, 3 runs (75 to 197 atoms): 49 to 262 s each on 16 vCPUs (AMD EPYC, Intel Xeon).", "r²SCAN single point in our DFT code (75 atoms): 369 s on 16 vCPUs (Intel Xeon).", "r²SCAN single point in our DFT code (75 atoms): 51 s on 16 vCPUs (AMD EPYC).", "r²SCAN single point in our DFT code (197 atoms): 352 s on 60 vCPUs (AMD EPYC)."]}